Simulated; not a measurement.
{"formula": "TiCoNiZn", "space_group": "F-43m", "property": "magnetic moments under pressure", "method": {"name": "r²SCAN, from cells of slightly less and more volume with the shape and atoms relaxed, at 0 K", "program": "dft", "known_error": "In our tests of r²SCAN on three strongly magnetic metals, the net moment's fall with pressure was within 12% of the measured one in two of them, but three times too small in YFe₂, and in 29 crystals whose d ln m/d ln V was 1 or more, another meta-GGA found no magnetic order in half, and typically differed by a factor of two in the rest."}, "notes": ["The remaining notes are on the crystal's structure and ground state.", "r²SCAN can give a metal moments that are too large, or that the real one lacks, and can choose the wrong order."], "structure": {"cell": {"a": 5.818}, "sites": [["Ti", "4a", 0, 0, 0], ["Co", "4c", 0.25, 0.25, 0.25], ["Ni", "4d", 0.75, 0.75, 0.75], ["Zn", "4b", 0.5, 0.5, 0.5]], "relaxed_in": "r²SCAN", "starting_structure": "a calculated one from the Alexandria database"}, "values": {"log_moment_slope_with_log_volume": 1.41, "hydrostatic_bulk_modulus_GPa": 170}, "ground_state": {"method": "r²SCAN", "program": "dft", "energy_above_hull_meV_per_atom": 0, "magnetic_order": "antiferromagnetic"}, "notes_on_the_results": {"notes": ["With 2% less and more volume (steps of 0.02 in ln V), and the shape and atoms relaxed, in the same magnetic order, the pressure changes by +3.55 and −3.24 GPa, which is a bulk modulus of 170 GPa.", "The integral of the spin density's size, which is 0.49 μB per atom, changes by −2.83% when squeezed and by +2.81% when stretched, so d ln m/d ln V is 1.41.", "The remaining notes are on the crystal's structure and ground state.", "The crystal's relaxation began in space group I-4m2 with 4 atoms in the primitive cell, and ended within 0.03 Å of the higher symmetry of space group F-43m."]}, "run_times": {"this_property": ["r²SCAN relaxation in a fixed cell, 5 runs (8 atoms, 864 k-points, spin-polarised, 1 step): 13 to 25 s each on 16 vCPUs, summing to 84 s."]}}